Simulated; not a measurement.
{"formula": "CuGaO2", "space_group": "R-3m", "property": "the optical frequencies, with the atoms that move in each", "method": {"name": "lattice dynamics at Γ, starting from the crystal as relaxed in AM05", "program": "VASP 6.6.1", "run_in": "AM05", "as_run": ["VASP calculated the vibrations at Γ from displacements in AM05, for the relaxed crystal."], "in_general": "The harmonic frequencies at the zone centre of the primitive cell are calculated in the ground state's own method and magnetic order, for a metal or an insulator. They leave out the longitudinal shift, anharmonicity and the rest of the zone, so they can't show that a crystal is stable. Against 15 or more crystals' measurements, r²SCAN's and HSE06's highest frequency was typically 2 or 3% off, more if soft. Our DFT code gives the force constants, or VASP the forces on displaced atoms, from which our own scripts take them. The scripts impose the crystal's symmetry and the acoustic sum rule, and find the modes."}, "notes": ["VASP calculated the vibrations at Γ from displacements in AM05, for the relaxed crystal."], "values": {"lowest_optical_vibration_at_Γ_in_cm⁻¹": 130, "highest_vibration_at_Γ_without_the_longitudinal_shift_in_cm⁻¹": 702}, "structure": {"cell": {"a": 2.978, "c": 17.134}, "sites": [["Cu", "3a", 0, 0, 0], ["Ga", "3b", 0, 0, 0.5], ["O", "6c", 0, 0, 0.1077]], "relaxed_in": "AM05", "starting_structure": "a calculated one from the Materials Project"}, "notes_on_the_results": {"notes": ["Optical vibrations at Γ in cm⁻¹, each with the element that has the largest share of its kinetic energy: 130 (×2, 60% Cu), 341 (53% Ga), 357 (×2, 100% O), 377 (×2, 76% O), 617 (79% O), 702 (100% O). In a polar crystal these are the transverse frequencies.", "Each element's frequency in cm⁻¹, if one of its atoms moved in every primitive cell, all in step, with the other atoms held, as a root mean square over sites and directions: Cu 214, Ga 229 and O 460. That leaves out the forces between an atom and its own copies, the nearest 3.0 Å away, so an atom that moved alone could be far faster. The root mean square of all the frequencies at Γ, with the three acoustic ones as zero, is 361 cm⁻¹."]}, "run_times": {"this_calculation": ["VASP, AM05 forces in one displaced cell for Γ phonons, 4 runs (4 atoms, 432 k-points): 20 to 31 s each on 16 vCPUs, summing to 1.7 min."]}}